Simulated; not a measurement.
{"formula": "UAs2", "space_group": "P4/nmm", "property": "electric field gradients and quadrupole couplings", "method": {"name": "r²SCAN", "program": "dft", "known_error": "In our tests on 74 crystals, none a known magnet or with a U, 83 quadrupole couplings lay typically 10% from the measured ones, but small ones can be far off, and in four salts with nearly degenerate d orbitals Fe's Mössbauer splittings were mostly 1.6 to 3 times too large."}, "notes": ["The gradients are for atoms at rest. Vzz is the tensor's principal value of largest size. A coupling is the size of eQVzz/h, for the isotope's tabulated quadrupole moment Q (Stone, IAEA, INDC(NDS)-0833, 2021). A site's number counts its element's sites in the structure's order.", "Spin–orbit coupling is left out, which can move the gradients at and beside U. In our tests it moved some heavy elements' by next to nothing, and Bi's in Bi₂Se₃ by over half.", "The gradients are those of the magnetic state, whose order, uneven filling of the orbitals or slight distortion can give a site a gradient or an asymmetry that the structure's symmetry forbids. Where it makes a site's atoms differ, the largest is given. An NQR line leaves out the hyperfine field of that order, which would split it.", "The remaining notes are on the crystal's structure and ground state.", "A partly filled 5f shell has several states in r²SCAN, and a calculation can end in one that is up to 0.1 eV per atom above the lowest, with another gap and another ranking of the magnetic orders. In our tests, r²SCAN's volumes for metals with moments on uranium ran from 4% too small to 7% too large.", "DFT can miss strong correlation in the 5f bands of uranium, so the real states at the Fermi level may be quite different.", "r²SCAN can give a metal moments that are too large, or that the real one lacks, and can choose the wrong order."], "caution": "The crystal's structure or ground state is in some doubt; see the notes after the results.", "values": {"sites": {"U": {"Vzz_1e21_V_per_m2": null}, "As1": {"Vzz_1e21_V_per_m2": -24.8, "asymmetry": 0.02, "Vzz_axis": "along c", "isotope": "75As", "quadrupole_coupling_size_MHz": 187, "highest_NQR_line_MHz": 93.3}, "As2": {"Vzz_1e21_V_per_m2": 6.33, "asymmetry": 0.73, "Vzz_axis": "along c (towards a neighbouring U)", "isotope": "75As", "quadrupole_coupling_size_MHz": 47.6, "highest_NQR_line_MHz": 25.8}}}, "structure": {"origin_choice": 2, "cell": {"a": 3.987, "c": 8.269}, "sites": [["U", "2c", 0.25, 0.25, 0.2823], ["As", "2a", 0.75, 0.25, 0], ["As", "2c", 0.25, 0.25, 0.6387]], "relaxed_in": "r²SCAN", "starting_structure": "a measured one from the Crystallography Open Database"}, "ground_state": {"method": "r²SCAN", "program": "dft", "energy_above_hull_meV_per_atom": 0, "magnetic_order": "antiferromagnetic"}, "notes_on_the_results": {"notes": ["In 10²¹ V/m², Vzz comes out as +9.5 (asymmetry 0.04) at U. That isn't given as a value, since the f shell may be partly filled, and this calculation can't be relied on for which of its orbitals are filled.", "By Löwdin's projections, As1's p orbital along the axis of Vzz holds 1.29 electrons, and the two across it 1.00 each on average; As2's p orbital along the axis of Vzz holds 1.14 electrons, and the two across it 1.20 each on average. These counts move charge from anions to cations, so they compare only between sites with like neighbours, and to about 0.03 electron. In our tests such counts followed large changes of a gradient, but not always those of about 10%.", "The remaining notes are on the crystal's structure and ground state.", "The ground state's moments on uranium are the spins alone, without the orbital moments that spin–orbit coupling brings. The real moments on uranium, and their order, may be quite different, and in many such metals they vanish.", "In its magnetic order, a distortion strains the crystal by up to 1.4% and shifts atoms by up to 0.05 Å, which is averaged out in the structure that is given."]}, "run_times": {"this_property": ["r²SCAN single point with electric field gradients, 2 runs (12 atoms, spin-polarised): 80 s (324 k-points) and 3.0 min (720 k-points) on 16 vCPUs (AMD EPYC).", "r²SCAN single point (12 atoms, 324 k-points, spin-polarised): 89 s on 16 vCPUs (AMD EPYC).", "Together these used 92 vCPU-minutes."]}}